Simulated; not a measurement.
{"series": "Exchange of X in GaX3 with H2O, in the gas", "what_changes": "the ligand X", "about": "These values are gathered from the members' own records, and the series may have further members that aren't given here. A pair of members is compared in the methods that have both. The methods disagree on it if two put it in opposite orders, each by more than any stated margin, and it's otherwise too close to tell if one is within that margin. Signs are counted likewise. A percentage is null where the mean size is within the margin. Agreement between methods doesn't show that they're right.", "quantities": [{"quantity": "the reaction's enthalpy at 298 K, in kJ/mol", "methods_and_checks": ["Single points, in Gaussian bases, on PBE0-D3(BJ) structures, with shared vibrational and spin–orbit terms. CCSD(T) is in a triple-zeta basis, with MP2's correction to quadruple zeta. A member may never have been made. The check that follows covers only the members that are marked as within it. On 30 measured exchange enthalpies (nearly all the mean, per ligand, of replacing all of a centre's halides, methyls or hydrides with HF or water), ωB97M-V is off by a mean of 5 kJ/mol (11%), and passes the marks that were set beforehand."], "members": [{"member": "GaCp3 (X = Cp)", "ωB97M-V": -12.5, "PBE0-D3(BJ)": -5.0, "r²SCAN-D4": -12.3, "ωB97M(2)": -10.5, "CCSD(T)": -11.2}, {"member": "GaH3 (X = H)", "ωB97M-V": -51.5, "PBE0-D3(BJ)": -48.5, "r²SCAN-D4": -61.1, "ωB97M(2)": -56.5, "CCSD(T)": -57.0}, {"member": "GaMe3 (X = Me)", "ωB97M-V": -83.8, "PBE0-D3(BJ)": -80.7, "r²SCAN-D4": -91.0, "ωB97M(2)": -87.9, "CCSD(T)": -85.5}, {"member": "GaEt3 (X = Et)", "ωB97M-V": -88.5, "PBE0-D3(BJ)": -85.8, "r²SCAN-D4": -95.8, "ωB97M(2)": -92.5, "CCSD(T)": -89.2}, {"member": "Ga(iPr)3 (X = iPr, isopropyl)", "ωB97M-V": -94.6, "PBE0-D3(BJ)": -91.9, "r²SCAN-D4": -102.8, "ωB97M(2)": -98.5, "CCSD(T)": -94.3}, {"member": "Ga(tBu)3 (X = tBu, tert-butyl)", "ωB97M-V": -106.4, "PBE0-D3(BJ)": -104.8, "r²SCAN-D4": -117.1, "ωB97M(2)": -110.4, "CCSD(T)": -105.2}, {"member": "GaF3 (X = F)", "ωB97M-V": 14.6, "PBE0-D3(BJ)": 13.3, "r²SCAN-D4": 15.5, "ωB97M(2)": 13.6, "CCSD(T)": 10.3}, {"member": "GaBr3 (X = Br)", "ωB97M-V": 61.0, "PBE0-D3(BJ)": 67.0, "r²SCAN-D4": 59.3, "ωB97M(2)": 60.6, "CCSD(T)": 60.1}, {"member": "GaI3 (X = I)", "ωB97M-V": 66.1, "PBE0-D3(BJ)": 75.5, "r²SCAN-D4": 64.7, "ωB97M(2)": 67.6, "CCSD(T)": 67.7}, {"member": "Ga(NMe2)3 (X = NMe2, dimethylamido)", "ωB97M-V": -22.5, "PBE0-D3(BJ)": -21.6, "r²SCAN-D4": -24.9, "ωB97M(2)": -23.5, "CCSD(T)": -20.3}, {"member": "Ga(NEtMe)3 (X = NEtMe, ethylmethylamido)", "ωB97M-V": -27.4, "PBE0-D3(BJ)": -26.9, "r²SCAN-D4": -30.9, "ωB97M(2)": -28.8, "CCSD(T)": -25.7}, {"member": "Ga(NEt2)3 (X = NEt2, diethylamido)", "ωB97M-V": -23.5, "PBE0-D3(BJ)": -24.2, "r²SCAN-D4": -27.9, "ωB97M(2)": -26.4, "CCSD(T)": -23.6}, {"member": "Ga(OMe)3 (X = OMe, methoxo)", "ωB97M-V": -3.3, "PBE0-D3(BJ)": -3.7, "r²SCAN-D4": -3.0, "ωB97M(2)": -2.5, "CCSD(T)": -1.4}, {"member": "Ga(OEt)3 (X = OEt, ethoxo)", "ωB97M-V": 0.8, "PBE0-D3(BJ)": 0.4, "r²SCAN-D4": 1.2, "ωB97M(2)": 1.4, "CCSD(T)": 3.0}, {"member": "Ga(OtBu)3 (X = OtBu, tert-butoxo)", "ωB97M-V": 6.2, "PBE0-D3(BJ)": 4.6, "r²SCAN-D4": 4.7, "ωB97M(2)": 6.9, "CCSD(T)": 8.4}, {"member": "Ga(acac)3 (X = acac, acetylacetonato)", "ωB97M-V": 63.6, "PBE0-D3(BJ)": 54.0, "r²SCAN-D4": 61.8, "ωB97M(2)": 63.8}, {"member": "Ga(hfac)3 (X = hfac, hexafluoroacetylacetonato)", "ωB97M-V": 84.8, "PBE0-D3(BJ)": 75.9, "r²SCAN-D4": 85.7, "ωB97M(2)": 85.3}, {"member": "Ga(Me-amd)3 (X = Me-amd, N,N'-dimethylacetamidinato)", "ωB97M-V": 1.5, "PBE0-D3(BJ)": 4.4, "r²SCAN-D4": 3.6, "ωB97M(2)": 2.4}, {"member": "Ga(iPr-amd)3 (X = iPr-amd, N,N'-diisopropylacetamidinato)", "ωB97M-V": 7.1, "PBE0-D3(BJ)": -1.4, "r²SCAN-D4": -5.2, "ωB97M(2)": 2.2}, {"member": "Ga(dmap)3 (X = dmap, 1-dimethylamino-2-propoxo)", "ωB97M-V": 1.7, "PBE0-D3(BJ)": -2.1, "r²SCAN-D4": -3.9, "ωB97M(2)": -1.3}], "agreement": {"margin": 4.0, "all methods": {"on_each_member's_sign": {"agree": 15, "disagree": 1, "too_close_to_tell": 4}, "on_each_pair's_order": {"agree": 168, "disagree": 2, "too_close_to_tell": 20}}, "PBE0-D3(BJ) against ωB97M-V": {"on_each_member's_sign": {"agree": 15, "disagree": 0, "too_close_to_tell": 5}, "on_each_pair's_order": {"agree": 172, "disagree": 1, "too_close_to_tell": 17}, "mean_difference": 0.255, "mean_absolute_difference_as_percent_of_the_mean_size": 9.2, "mean_absolute_difference_in_changes_between_members_as_percent_of_their_mean_size": 9.1}, "r²SCAN-D4 against ωB97M-V": {"on_each_member's_sign": {"agree": 15, "disagree": 1, "too_close_to_tell": 4}, "on_each_pair's_order": {"agree": 175, "disagree": 2, "too_close_to_tell": 13}, "mean_difference": -3.64, "mean_absolute_difference_as_percent_of_the_mean_size": 10.0, "mean_absolute_difference_in_changes_between_members_as_percent_of_their_mean_size": 7.9}, "ωB97M(2) against ωB97M-V": {"on_each_member's_sign": {"agree": 15, "disagree": 0, "too_close_to_tell": 5}, "on_each_pair's_order": {"agree": 177, "disagree": 0, "too_close_to_tell": 13}, "mean_difference": -1.42, "mean_absolute_difference_as_percent_of_the_mean_size": 5.2, "mean_absolute_difference_in_changes_between_members_as_percent_of_their_mean_size": 4.3}, "CCSD(T) against ωB97M-V": {"on_each_member's_sign": {"agree": 13, "disagree": 0, "too_close_to_tell": 2}, "on_each_pair's_order": {"agree": 101, "disagree": 0, "too_close_to_tell": 4}, "mean_difference": 0.0933, "mean_absolute_difference_as_percent_of_the_mean_size": 4.2, "mean_absolute_difference_in_changes_between_members_as_percent_of_their_mean_size": 4.2}}}, {"quantity": "the saddle point's enthalpy over the separate reactants at 298 K, in kJ/mol", "methods_and_checks": ["Single points, in Gaussian bases, on PBE0-D3(BJ) structures, with shared vibrational and spin–orbit terms. CCSD(T) is in a triple-zeta basis, with MP2's correction to quadruple zeta. A member may never have been made. The check that follows covers only the members that are marked as within it. A check on 9 measured activation energies (of β-hydride elimination from alkyls of B, Al and Ga, and of the decay of SiH4, Si2H6 and GeH4) missed its marks, as only 5 gave a saddle in PBE0. With ωB97M-V added for such saddles, 9 of the same cases give one, and ωB97M-V is off by a mean of 10 kJ/mol (6.3%), and most on Si2H6, whose saddle lies under its products. Its changes between like molecules are 83% off, and too few are clear for a verdict. Any complex of the two reactants isn't calculated here. Where a Lewis acid meets a base such as NH3 or H2O, the barrier from their complex can be higher by 100 kJ/mol or more."], "members": [{"member": "GaCp3 (X = Cp)", "ωB97M-V": 9.4, "PBE0-D3(BJ)": 6.1, "r²SCAN-D4": -4.6, "ωB97M(2)": 12.6, "CCSD(T)": 14.0}, {"member": "GaH3 (X = H)", "ωB97M-V": 47.1, "PBE0-D3(BJ)": 36.2, "r²SCAN-D4": 23.2, "ωB97M(2)": 46.0, "CCSD(T)": 47.1}, {"member": "GaMe3 (X = Me)", "ωB97M-V": 46.9, "PBE0-D3(BJ)": 37.8, "r²SCAN-D4": 25.8, "ωB97M(2)": 48.0, "CCSD(T)": 49.5}, {"member": "GaEt3 (X = Et)", "ωB97M-V": 42.7, "PBE0-D3(BJ)": 34.2, "r²SCAN-D4": 22.6, "ωB97M(2)": 44.0, "CCSD(T)": 45.3}, {"member": "Ga(iPr)3 (X = iPr, isopropyl)", "ωB97M-V": 38.7, "PBE0-D3(BJ)": 30.2, "r²SCAN-D4": 18.6, "ωB97M(2)": 39.8, "CCSD(T)": 41.5}, {"member": "Ga(tBu)3 (X = tBu, tert-butyl)", "ωB97M-V": 39.5, "PBE0-D3(BJ)": 33.3, "r²SCAN-D4": 20.0, "ωB97M(2)": 41.3, "CCSD(T)": 43.5}, {"member": "GaF3 (X = F)", "note": "The saddle lies below the separate reactants, which first bind to each other. In enthalpy the saddle lies below the separate products, so parting those takes more than this barrier.", "ωB97M-V": -33.5, "PBE0-D3(BJ)": -36.0, "r²SCAN-D4": -43.9, "ωB97M(2)": -31.2, "CCSD(T)": -33.4}, {"member": "GaBr3 (X = Br)", "note": "PBE0-D3(BJ) gave no saddle here that could be followed down to both sides, so for this barrier the structures and vibrations of the saddle and the reactants are ωB97M-V's. In enthalpy the saddle lies below the separate products, so parting those takes more than this barrier.", "ωB97M-V": 40.3, "PBE0-D3(BJ)": 37.4, "r²SCAN-D4": 27.4, "ωB97M(2)": 40.9, "CCSD(T)": 40.4}, {"member": "GaI3 (X = I)", "note": "In enthalpy the saddle lies below the separate products, so parting those takes more than this barrier.", "ωB97M-V": 55.4, "PBE0-D3(BJ)": 55.6, "r²SCAN-D4": 46.0, "ωB97M(2)": 56.9, "CCSD(T)": 56.4}, {"member": "Ga(NMe2)3 (X = NMe2, dimethylamido)", "note": "The saddle lies below the separate reactants, which first bind to each other.", "ωB97M-V": -18.9, "PBE0-D3(BJ)": -24.8, "r²SCAN-D4": -31.0, "ωB97M(2)": -17.1, "CCSD(T)": -16.4}, {"member": "Ga(NEtMe)3 (X = NEtMe, ethylmethylamido)", "note": "The saddle lies below the separate reactants, which first bind to each other. In enthalpy the saddle lies below the separate products, so parting those takes more than this barrier.", "ωB97M-V": -27.7, "PBE0-D3(BJ)": -32.4, "r²SCAN-D4": -39.3, "ωB97M(2)": -24.9, "CCSD(T)": -24.0}, {"member": "Ga(NEt2)3 (X = NEt2, diethylamido)", "note": "The saddle lies below the separate reactants, which first bind to each other. In enthalpy the saddle lies below the separate products, so parting those takes more than this barrier.", "ωB97M-V": -27.2, "PBE0-D3(BJ)": -31.7, "r²SCAN-D4": -37.6, "ωB97M(2)": -24.7}, {"member": "Ga(OMe)3 (X = OMe, methoxo)", "note": "The saddle lies below the separate reactants, which first bind to each other. In enthalpy the saddle lies below the separate products, so parting those takes more than this barrier.", "ωB97M-V": -36.2, "PBE0-D3(BJ)": -41.3, "r²SCAN-D4": -48.2, "ωB97M(2)": -33.2, "CCSD(T)": -33.8}, {"member": "Ga(OEt)3 (X = OEt, ethoxo)", "note": "The saddle lies below the separate reactants, which first bind to each other. In enthalpy the saddle lies below the separate products, so parting those takes more than this barrier.", "ωB97M-V": -36.1, "PBE0-D3(BJ)": -40.9, "r²SCAN-D4": -46.7, "ωB97M(2)": -33.0, "CCSD(T)": -33.9}, {"member": "Ga(OtBu)3 (X = OtBu, tert-butoxo)", "note": "The saddle lies below the separate reactants, which first bind to each other. In enthalpy the saddle lies below the separate products, so parting those takes more than this barrier.", "ωB97M-V": -35.6, "PBE0-D3(BJ)": -39.2, "r²SCAN-D4": -45.4, "ωB97M(2)": -31.0}, {"member": "Ga(acac)3 (X = acac, acetylacetonato)", "ωB97M-V": 79.7, "PBE0-D3(BJ)": 75.1, "r²SCAN-D4": 73.2, "ωB97M(2)": 83.4}, {"member": "Ga(hfac)3 (X = hfac, hexafluoroacetylacetonato)", "note": "In enthalpy the saddle lies below the separate products, so parting those takes more than this barrier.", "ωB97M-V": 70.5, "PBE0-D3(BJ)": 69.4, "r²SCAN-D4": 66.1, "ωB97M(2)": 75.0}, {"member": "Ga(Me-amd)3 (X = Me-amd, N,N'-dimethylacetamidinato)", "note": "The saddle lies below the separate reactants, which first bind to each other. In enthalpy the saddle lies below the separate products, so parting those takes more than this barrier.", "ωB97M-V": -50.9, "PBE0-D3(BJ)": -57.6, "r²SCAN-D4": -59.7, "ωB97M(2)": -49.4}, {"member": "Ga(iPr-amd)3 (X = iPr-amd, N,N'-diisopropylacetamidinato)", "ωB97M-V": 28.0, "PBE0-D3(BJ)": 26.4, "r²SCAN-D4": 26.6, "ωB97M(2)": 31.4}, {"member": "Ga(dmap)3 (X = dmap, 1-dimethylamino-2-propoxo)", "ωB97M-V": 11.4, "PBE0-D3(BJ)": 10.7, "r²SCAN-D4": -1.0, "ωB97M(2)": 13.7}], "agreement": {"margin": 4.0, "all methods": {"on_each_member's_sign": {"agree": 18, "disagree": 1, "too_close_to_tell": 1}, "on_each_pair's_order": {"agree": 163, "disagree": 4, "too_close_to_tell": 23}}, "PBE0-D3(BJ) against ωB97M-V": {"on_each_member's_sign": {"agree": 20, "disagree": 0}, "on_each_pair's_order": {"agree": 168, "disagree": 0, "too_close_to_tell": 22}, "mean_difference": -4.75, "mean_absolute_difference_as_percent_of_the_mean_size": 12.3, "mean_absolute_difference_in_changes_between_members_as_percent_of_their_mean_size": 7.2}, "r²SCAN-D4 against ωB97M-V": {"on_each_member's_sign": {"agree": 18, "disagree": 1, "too_close_to_tell": 1}, "on_each_pair's_order": {"agree": 164, "disagree": 3, "too_close_to_tell": 23}, "mean_difference": -12.6, "mean_absolute_difference_as_percent_of_the_mean_size": 32.4, "mean_absolute_difference_in_changes_between_members_as_percent_of_their_mean_size": 13.6}, "ωB97M(2) against ωB97M-V": {"on_each_member's_sign": {"agree": 20, "disagree": 0}, "on_each_pair's_order": {"agree": 173, "disagree": 0, "too_close_to_tell": 17}, "mean_difference": 2.25, "mean_absolute_difference_as_percent_of_the_mean_size": 6.1, "mean_absolute_difference_in_changes_between_members_as_percent_of_their_mean_size": 3.2}, "CCSD(T) against ωB97M-V": {"on_each_member's_sign": {"agree": 13, "disagree": 0}, "on_each_pair's_order": {"agree": 66, "disagree": 0, "too_close_to_tell": 12}, "mean_difference": 2.2, "mean_absolute_difference_as_percent_of_the_mean_size": 6.1, "mean_absolute_difference_in_changes_between_members_as_percent_of_their_mean_size": 4.1}}}]}